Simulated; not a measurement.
{"formula": "Sr2Fe2Ge2C", "space_group": "C2/m", "property": "magnetic ground state among collinear orders", "method": {"name": "r²SCAN", "program": "dft", "known_error": "On metals of V to Ni other than oxides and halides in our tests, it told rightly whether a magnet has a net moment or is an antiferromagnet in 82 of 96, made strong magnets' net moments 14% too large on average, and gave moments to 13 of 22 that have no magnetic order. Its competing phases and elements may have used any of our builds. Put on one zero, their energies agreed within 0.13 meV per atom in nine of ten, but about one magnetic run in fifty ended in another state."}, "notes": ["The moments are spins alone, and a site's is that within a sphere whose radius is about 0.4 of its atom's shortest bond.", "r²SCAN puts the magnetic metals Cr, Fe and Co too low in energy beside many of their compounds, so one that has been made can seem unstable, most of all where that element is among its competing phases.", "Plain r²SCAN's moments in the antiferromagnetic metals that we tested were about right where the measured ones are large, but 1 to 2 μB too high where those are about 2 μB or less. Plain r²SCAN also gives moments, small or large, to many metals that have no magnetic order."], "caution": "Some of these results are doubtful; see the notes after them.", "values": {"magnetic_order": "antiferromagnetic", "kind_of_order_is_decided_in_this_method": true, "net_moment_μB_per_formula_unit": 0.0, "site_moments_μB": {"Fe": [1.94, -1.94], "Ge": [0.04, -0.04]}, "list_of_orders": [{"order": "the ground state's order (spins opposed in all of the Fe–Fe pairs at 3.18 Å, all at 3.59 Å and all at 5.80 Å)", "energy_meV_per_magnetic_atom": -240}, {"order": "spins opposed in none of the Fe–Fe pairs at 3.18 Å, all at 3.59 Å and none at 5.80 Å", "energy_meV_per_magnetic_atom": -140}, {"order": "spins opposed in none of the Fe–Fe pairs at 3.18 Å, all at 3.59 Å and all at 5.80 Å", "energy_meV_per_magnetic_atom": -138}, {"order": "spins opposed in all of the Fe–Fe pairs at 3.18 Å, none at 3.59 Å and all at 5.80 Å", "energy_meV_per_magnetic_atom": -121}, {"order": "parallel spins", "energy_meV_per_magnetic_atom": 0}]}, "structure": {"cell": {"a": 11.362, "b": 4.176, "c": 7.376, "beta": 127.9}, "sites": [["Sr", "4i", 0.4419, 0, 0.6988], ["Fe", "4i", 0.1844, 0, 0.0801], ["Ge", "4i", 0.188, 0, 0.7553], ["C", "2a", 0, 0, 0]], "relaxed_in": "r²SCAN", "starting_structure": "a calculated one from the Alexandria database"}, "ground_state": {"method": "r²SCAN", "program": "dft", "energy_above_hull_meV_per_atom": 149}, "notes_on_the_results": {"notes": ["By their coarse meshes of k-points, the list's energies can be several meV off.", "Spins are opposed in all of the Fe–Fe pairs at 3.18 Å and in all at 3.59 Å. The spins form alternating (1 0 −1) layers, 1.5 to 2.1 Å apart.", "This is the lowest state found from 25 collinear starts. The list's distances and energies, per Fe, are from rougher runs with fewer k-points, on one structure close to the final one. With the two compared states relaxed and with the full k-points, this state lies 226 meV per Fe below parallel spins. The list leaves out further states, from −111 up."]}}